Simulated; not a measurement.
{"fragment": "SiH2I", "formula": "SiH2I", "covered_by": "Br*, 8 in the cell, or 6.4 a nm²", "face": "tetragonal WSi₂(112)", "about": "Part of a network of reactions for the thermal atomic layer deposition of WSi2 on itself. The slab was cut from the crystal at rev-vdW-DF2's lattice (a = 3.226, c = 7.858 Å), and is 8.4 Å thick, with its lowest 57% of atoms held and Si outermost. In rev-vdW-DF2 it had the lowest surface energy of 19 endings of 9 low-index faces that aren't polar, each in its smallest cell, at chemical potentials midway between those of the film's equilibria with its two neighbouring solids. In rev-vdW-DF2's tests of this slab with Cl, CO and an adatom, a finer k-mesh than the energies' moved an energy of adsorption by up to 0.005 eV (0.3%), a wider cell (where the site was the same) by 0.04 eV (2.4%), and more held layers by 0.09 eV (5.5%), where the percentages are of those energies' mean size. Its outer atoms shift off their symmetric places, in patterns that lie within 0.02 eV a cell of one another. The film is taken to be this form of the crystal, though it may grow in another, or be amorphous.", "method": "Plane-wave PAW DFT in our DFT code. rev-vdW-DF2 made the structures and vibrations, from starts that learned potentials proposed, and r²SCAN+rVV10, optB88-vdW and RPBE are single points on those structures. optB88-vdW is close kin to rev-vdW-DF2, so their agreement shows little. RPBE has no dispersion, so it binds large fragments too weakly, to the slab and to each other. A star marks what is adsorbed. Energies are electronic, with no zero-point energy unless they say so. PET-MAD ran with D3 dispersion. The slab is W24Si60, with its lowest 48 atoms held, in a cell of 1.24 nm² by 25 Å, with a dipole correction. Its k-mesh is 2×2 shifted for structures and 3×3 for energies, which are extrapolated from a Gaussian smearing of 0.2 eV. Each energy had a search for lower electronic states. rev-vdW-DF2's also tested for a magnet, and the other methods have spin only where it found one. In a bond or a structure the slab's atoms are marked (s) and the layer's (l), and z is from the slab's highest atom under the layer alone. Atoms count as bonded within 1.22 times the sum of their covalent radii plus 0.1 Å, and hollows of different stacking aren't told apart. Wavenumbers are with the slab held still, so by the reduced mass the stretch of a bond to one of its atoms is too low, by up to about half where that atom is much the lighter. The layer is held still too, so the stretch of a heavy atom's bond to one of its light atoms can be several times too low. The layer's copies are spectators, and whatever the equation names is added to them. Every structure has that same count, which stay whole on the slab but are arranged anew, and its energy is taken against the layer alone, as its own search arranged it, which needn't be the lowest way. What is added can squeeze the spectators into the rest of a small cell, which can cost more than on a wide face at this coverage. Only a metal atom that is added, bare or in a complex, may bond to spectators, and not if one of its ligands is their like. Any other bond to one counts as another species, and so as another step. Whether such a layer would form, or last at a process's temperature, isn't tested here.", "the_layer_alone_in_rev-vdW-DF2": {"copies_by_their_bonds": {"Br to 1 Si": 6, "Br to 1 Si and 1 W": 2}, "it_rebuilds_the_face": "It moves atoms of the slab by up to about 0.9 Å."}, "known_errors": ["Against 9 binding energies of H, O and small molecules on Ru, Rh and Ir, derived from measurements, the mean absolute error was 0.33 eV (29% of the mean size) in rev-vdW-DF2, 0.49 (43%) in r²SCAN+rVV10, 0.33 (29%) in optB88-vdW and 0.29 (25%) in RPBE. In rev-vdW-DF2, all of them were too strong. RPBE's error is mostly that of NH₃ and two alkanes, which it binds too weakly or not at all. In rev-vdW-DF2, 7 differences between them of over 0.2 eV (0.61 on average) were 25% off, and 100% had the right sign. So rev-vdW-DF2 missed our pass mark (0.2 eV and 25%, with differences under 50% off and 85% right in sign). Trends between faces are barely tested. No measured case had a halogen, a precursor or a large ligand, or was on Mo or a compound.", "That check is of clean faces. Among spectators only two values were checked, water's binding among O on Ru and CO's barrier to burning among O on Rh (with 0.44 of a layer, against the measured 0.5), and the mean absolute error was 0.18 eV (20% of the mean size) in rev-vdW-DF2, 0.33 (37%) in r²SCAN+rVV10, 0.18 (21%) in optB88-vdW and 0.27 (30%) in RPBE. These are too few for a pass.", "A lower arrangement may exist. A fragment that is no step's reactant has seldom had such a start.", "Of 161 random states and tops on covered faces, a search twice as long from another seed found one lower by over 0.1 eV for 29 (18%), by 1.12 eV at most, and only a higher one for 25. It found one for 1 of the 2 that had none.", "In 14 random cases with no spin in the narrower cells, VASP's r²SCAN+rVV10 gave the saddles' heights over their two ends within 0.008 eV of this program's on average (1.0% of their mean size), and 0.04 eV at worst."], "search": "The learned potential PET-MAD relaxed 124 starts, and then 64 changes to the lowest. Some were set aside, as it bonded to a spectator (18 starts); a spectator rose out of contact with the slab (7 starts); one of the slab's atoms left its site (3 starts); it broke up (3 starts). Another learned potential relaxed the lowest again. DFT relaxed 5 of the proposed structures.", "reaction": "SiH4(g) + HI(g) → SiH2I* + 1.5 H2(g)", "its_energy_eV": {"covered": {"r²SCAN+rVV10": -0.39, "optB88-vdW": -0.6, "RPBE": 0.86, "signs": "differ, but only by RPBE's"}, "clean": {"rev-vdW-DF2": -1.74, "r²SCAN+rVV10": -1.85, "optB88-vdW": -1.8, "RPBE": -1.16}}, "rise_from_the_clean_face_eV": {"r²SCAN+rVV10": 1.47, "optB88-vdW": 1.2, "RPBE": 2.02, "signs": "agree"}, "in_rev-vdW-DF2": {"bonded": "Si to 1 Si", "bonded_on_the_clean_face": "Si to 1 Si", "bonds_to_the_slab_Å": {"Si1–Si(s)": [2.38]}, "own_bonds_Å": {"Si1–H2": 1.5, "Si1–H3": 1.49, "Si1–I4": 2.5}, "bader_charge_e": 0.06, "bader_charges_e": {"Si1": 1.77, "H2": -0.62, "H3": -0.62, "I4": -0.46}, "work_function_eV": {"the_layer_alone": 5.37, "with_it": 5.28}, "wavenumbers_cm-1": "44 57 68 130 280 311 455 651 700 860 2128 2178", "to_the_nearest_spectators_Å": ["Si1–Br(l) 3.12", "Si1–Br(l) 3.47", "I4–Br(l) 3.54"], "structure_Å": "Si1 0.00 0.00 2.24; H2 -0.16 1.47 2.45; H3 -0.65 -0.81 3.30; I4 2.43 -0.51 2.57; Si(s) -0.12 -0.49 -0.08; Br(l) -3.11 0.21 2.01; Br(l) -1.28 -3.05 1.20; Br(l) 5.95 -0.67 2.20"}, "doubts": ["Some of these results are doubtful; see the notes after them."], "notes_on_the_results": {"doubts": ["SiH2I*, with the layer, moves an atom of the slab by about 1.59 Å, so it doesn't simply lie on the face as that was cut.", "In rev-vdW-DF2 1 of 5 starts of SiH2I* on the clean face didn't stay as they were. The lowest of those became SiH2* + I*, 0.48 eV below the given state, which may be short-lived."]}, "run_times": ["a search for a fragment's layers with the learned potential PET-MAD (100 atoms): 1,198 s on 16 vCPUs (AMD EPYC).", "anneals by molecular dynamics, and relaxations with a learned potential, and not DFT (92 atoms): 98 s on one shared H100.", "relaxations with a learned potential, and not DFT, 2 runs (92 to 96 atoms): 1 to 2 s each on one shared H100.", "rev-vdW-DF2 relaxation of a slab in our DFT code, 10 runs (92 to 96 atoms): 66 to 117 s each on 16 vCPUs (AMD EPYC, Intel Xeon).", "rev-vdW-DF2 single point on a slab in our DFT code, with a search for lower electronic states, 3 runs (92 to 96 atoms): 27 to 622 s each on 16 vCPUs (AMD EPYC, Intel Xeon).", "a search for a fragment's poses with the learned potential PET-MAD (88 atoms): 162 s on 16 vCPUs (Intel Xeon).", "a search for a fragment's poses among spectators with the learned potential PET-MAD (96 atoms): 476 s on 16 vCPUs (AMD EPYC).", "r²SCAN+rVV10 single point on a slab in our DFT code, with a search for lower electronic states, 2 runs (92 to 96 atoms): 150 to 177 s each on 16 vCPUs (AMD EPYC, Intel Xeon).", "optB88-vdW single point on a slab in our DFT code, with a search for lower electronic states, 2 runs (92 to 96 atoms): 45 to 118 s each on 16 vCPUs (AMD EPYC, Intel Xeon).", "RPBE single point on a slab in our DFT code, with a search for lower electronic states, 2 runs (92 to 96 atoms): 29 to 48 s each on 16 vCPUs (AMD EPYC).", "rev-vdW-DF2 force constants of an adsorbate by finite differences in our DFT code (96 atoms): 552 s on 16 vCPUs (Intel Xeon)."]}